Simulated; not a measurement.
{"formula": "VTe4", "space_group": "P4/nbm", "property": "orbital make-up of the electronic states", "method": {"name": "r²SCAN+rVV10, with Löwdin's projections of the states", "program": "our DFT code", "known_error": "In our tests on 61 crystals, our DFT code and VASP agreed within 0.05 eV on a centre and 1 point on a share nine times in ten, but another choice of orbitals often changes a share by 10 to 60% of itself, and typically moves a centre by 0.1 eV, or by 0.3 for an early metal's d and 0.7 for a metal's p."}, "notes": ["Our DFT code projects the states on free atoms' orbitals, made orthogonal by Löwdin's method, and our own script averages over energy, so counts and shares are approximate.", "A shell's centre is the mean energy of the middle 80% of its filled states, over all its element's atoms, and its marks are the means around their 10% and 90% points. Its count includes its share of the bonds, so a formally empty shell has one too.", "Energies are from the Fermi level, and states are counted down to −17 eV. A shell may have gaps between its marks, so its centre is a mean and needn't be a level. Weight in a distant band can pull a mark far out, and the centre too.", "Densities of states are of both spins, and are converged to about 5%, except beside narrow peaks and in dips. Those at the Fermi level are averaged over about 0.1 eV, so beside a steep edge they take in its tail.", "The rest of the states lies in shells that aren't named, such as most elements' outer s, or in no orbital, as between the atoms. Most metals' empty p shells aren't projected on, so their neighbours' counts and shares take in part of that weight.", "These states are calculated without spin–orbit coupling, which would split Te 5p.", "The remaining notes are on the crystal's structure and ground state.", "r²SCAN+rVV10 can give a metal moments that are too large, or that the real one lacks, and can choose the wrong order."], "caution": "The crystal's structure or ground state is in some doubt; see the notes after the results.", "values": {"filled_shells": {"V 3d": {"electrons_per_atom": 3.9, "centre_eV": -1.73, "lower_mark_eV": -4.3, "upper_mark_eV": -0.8}, "Te 5s": {"electrons_per_atom": 1.9, "centre_eV": -11.46, "lower_mark_eV": -13.3, "upper_mark_eV": -7.2}, "Te 5p": {"electrons_per_atom": 4.2, "centre_eV": -3.15, "lower_mark_eV": -6.5, "upper_mark_eV": -1.0}}, "states_at_the_fermi_level_per_eV_per_atom": 0.2, "mean_states_per_eV_per_atom_in_ranges_from_the_fermi_level": {"−1.5 to 0 eV": 0.77, "−0.3 to 0 eV": 0.14, "0 to 0.3 eV": 0.2, "0 to 1.5 eV": 0.57}, "shares_at_the_fermi_level_percent": {"Te 5p": 57, "V 3d": 36, "Te 5s": 2, "the rest": 5}, "states_at_the_fermi_level_per_eV_per_atom_of_its_element": {"V 3d": 0.36, "Te 5s": 0.006, "Te 5p": 0.14}}, "structure": {"origin_choice": 2, "cell": {"a": 6.281, "c": 7.194}, "sites": [["V", "2a", 0.25, 0.25, 0], ["Te", "8m", 0.0892, 0.9108, 0.2293]], "relaxed_in": "r²SCAN+rVV10", "starting_structure": "a calculated one from the Alexandria database"}, "ground_state": {"method": "r²SCAN+rVV10", "program": "our DFT code", "energy_above_hull_meV_per_atom": 112, "magnetic_order": "antiferromagnetic", "kind_of_order_is_decided_in_this_method": false}, "notes_on_the_results": {"notes": ["Within 1.5 eV of the Fermi level the density of states, per eV and atom and averaged over about 0.1 eV, is highest (1.42) at −1.10 eV. It stays above half of that from −2.38 to −0.63 eV, which reaches beyond those 1.5 eV. Within 1.5 eV of the Fermi level it is lowest (0.11) at −0.25 eV.", "The remaining notes are on the crystal's structure and ground state.", "Another structure of this formula, one built by analogy in space group P4/mcc, lies 25 meV per atom below the crystal.", "The magnetic order is undecided, since the lowest states are too close to rank with confidence."]}, "run_times": {"this_property": ["Our DFT code, r²SCAN+rVV10 single point with density of states (20 atoms, 108 k-points, 605-point k-mesh for the density of states, spin-polarised): 78 s on 16 vCPUs (AMD EPYC)."]}}